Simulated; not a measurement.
{"formula": "Sr6As2PN", "space_group": "P2_1/c", "property": "band gap", "method": {"name": "HSE06, without phonons or spin–orbit coupling, but for the values that name the coupling", "program": "dft", "known_error": "In our tests on 150 semiconductors to which it gave 1 to 4 eV, HSE06 missed the measured gap by 0.3 eV on average, and was up to about 1 eV too narrow in ionic ones."}, "values": {"band_gap_eV": 1.47, "gap_type": "direct", "valence_top_at": "Γ", "conduction_bottom_at": "Γ", "least_direct_gap_eV": 1.47, "band_gap_with_spin_orbit_eV": 1.46}, "structure": {"cell": {"a": 7.318, "b": 7.755, "c": 12.783, "beta": 124.82}, "sites": [["Sr", "4e", 0.1521, 0.0492, 0.2658], ["Sr", "4e", 0.264, 0.6802, 0.0559], ["Sr", "4e", 0.385, 0.2084, 0.0612], ["As", "4e", 0.2698, 0.0694, 0.7492], ["P", "2a", 0, 0, 0], ["N", "2d", 0.5, 0, 0.5]], "relaxed_in": "r²SCAN+rVV10", "starting_structure": "a calculated one from the Alexandria database"}, "ground_state": {"method": "r²SCAN+rVV10", "program": "dft", "energy_above_hull_meV_per_atom": 41, "band_gap_eV": 1.19, "magnetic_order": "none"}, "notes_on_the_results": {"notes": ["The gap with spin–orbit coupling is HSE06's, less the 0.01 eV that the coupling takes from the gap in r²SCAN on this structure."]}, "run_times": {"this_property": ["HSE06 single point with band energies (20 atoms, 36 k-points, bands at 7 k-points): 2.2 min on 32 vCPUs (AMD EPYC).", "r²SCAN single point (20 atoms, 24 k-points): 19 s on 4 vCPUs (AMD EPYC).", "r²SCAN single point (20 atoms, 72 k-points): 14 s on 16 vCPUs (AMD EPYC).", "r²SCAN single point with band energies, 2 runs (20 atoms, 24 k-points): 10 s (bands at 25 k-points) and 22 s (bands at 53 k-points) on 16 vCPUs (AMD EPYC).", "r²SCAN+SOC single point with band energies (20 atoms, 24 k-points, with a search for the band edges over many further k-points): 33 s on 16 vCPUs (AMD EPYC).", "Together these used 94 vCPU-minutes.", "Of these, the runs added for a study of the band edges with spin–orbit coupling (methods run: r²SCAN, r²SCAN+SOC) used 22 vCPU-minutes.", "A calculation may also rest on runs that weren't added for it."]}}